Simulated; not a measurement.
{"formula": "Nb15MoO40F", "space_group": "C2", "property": "relaxed structure and formation energy", "method": {"name": "r²SCAN", "program": "dft", "known_error": "On oxides and halides in our tests, it missed measured formation enthalpies by 0.07 eV per atom and volumes by 1% on average. Its competing phases and elements may have used any of our builds. Put on one zero, their energies agreed within 0.13 meV per atom in nine of ten, but about one magnetic run in fifty ended in another state."}, "notes": ["DFT took every step of the relaxation. No distortion of lower symmetry was looked for, except any that an order of spins or orbitals brings, so the crystal may be unstable against one.", "The hull is built from a list of measured and predicted phases of these elements, in the same method. Most of those were relaxed by a learned potential and then loosely by DFT, which in a few left the potential's cell as it was.", "In our tests the cohesive energies of 22 transition metals missed by 0.4 eV per atom on average, and a compound carries its elements' errors in proportion.", "A label such as Nb1 counts that element's sites, in the structure's order.", "The formation energy is relative to bcc Nb, bcc Mo, O₂ molecules and F₂ molecules.", "Our list of phases has no other structure of this formula, so none was compared.", "The gap in r²SCAN is typically 20 to 30% too narrow, by our tests."], "values": {"formation_energy_eV_per_atom": -2.839, "energy_above_hull_meV_per_atom": 16, "cohesive_energy_eV_per_atom": 6.64, "band_gap_eV": 2.35, "gap_is_direct": false, "least_direct_gap_eV": 2.51, "density_g_per_cm3": 4.49, "volume_Å3_per_atom": 13.94, "magnetic_order": "none", "dimensions_of_bonding": 3, "is_polar": true, "nearest_neighbours_Å": {"Mo–O": 1.76, "Nb–O": 1.8, "Nb–F": 1.93}, "neighbours": {"Nb1": "4 O (2 at 1.91 and 2 at 1.96 Å) and 2 F at 1.93 Å [NbO₄F₂ octahedron]", "Nb2, Nb3, Nb4, Nb6 and Nb8": "6 O at 1.80 to 2.28 Å [NbO₆ octahedron, uneven bonds, angles 74 to 106°]", "Nb5": "6 O at 1.80 to 2.08 Å [NbO₆ octahedron, uneven bonds, angles 83 to 97°]", "Nb7": "6 O (5 at 1.80 to 2.01 and 1 at 2.29 Å) [NbO₆ octahedron, uneven bonds, angles 75 to 106°]", "Mo": "4 O (2 at 1.76 and 2 at 1.77 Å) [MoO₄ tetrahedron, angles 107 to 115°]", "O1, O11, O12 and O19": "3 Nb (2 at 1.98 to 2.02 and 1 at 2.26 to 2.29 Å, the nearest two 150 to 152° apart)", "O2 and O7": "1 Mo at 1.76 to 1.77 Å and 1 Nb at 2.14 to 2.19 Å (Mo–O–Nb 135°)", "O3, O4, O6, O8, O13, O15, O16 and O18": "2 Nb at 1.83 to 2.03 Å (169 to 177° apart)", "O5, O10, O14 and O17": "2 Nb (1 at 1.80 to 1.81 and 1 at 2.03 to 2.09 Å) (173 to 176° apart)", "O9 and O20": "3 Nb at 1.99 to 2.25 Å", "F": "2 Nb at 1.93 Å (180° apart)"}, "shortest_distances_of_other_pairs_Å": {"Nb–Nb": 3.36, "Nb–Mo": 3.62, "Mo–Mo": 3.86}, "lowest_mixture_of_other_formulas": [{"formula": "Nb12MoO33", "space_group": "P1", "share_of_atoms": 0.807, "formation_energy_eV_per_atom": -2.829, "structure_is_by_analogy": true}, {"formula": "Nb2O5", "space_group": "C2/c", "share_of_atoms": 0.123, "formation_energy_eV_per_atom": -2.889, "structure_is_from": "the Materials Project"}, {"formula": "NbO2F", "space_group": "P3_121", "share_of_atoms": 0.07, "formation_energy_eV_per_atom": -3.098, "structure_is_from": "our own calculations"}], "energy_above_that_mixture_meV_per_atom": 16}, "measured": ["Measured: density 4.52 g/cm³ (X-ray density, X-ray diffraction).", "Measured: density 4.48 g/cm³ (directly measured)."], "structure": {"cell": {"a": 22.294, "b": 3.861, "c": 20.269, "beta": 114.35}, "sites": [["Nb", "2a", 0, 0, 0], ["Nb", "4c", 0.0051, 0.004, 0.2713], ["Nb", "4c", 0.0984, 0.5077, 0.6873], ["Nb", "4c", 0.13, 1.0041, 0.9217], ["Nb", "4c", 0.1355, 0.9523, 0.1935], ["Nb", "4c", 0.1403, 0.9916, 0.4652], ["Nb", "4c", 0.2288, 0.4969, 0.6109], ["Nb", "4c", 0.2349, 0.5021, 0.8834], ["Mo", "2b", 0, 0.2497, 0.5], ["O", "4c", 0.0117, 0.5027, 0.7174], ["O", "4c", 0.0187, 0.501, 0.5783], ["O", "4c", 0.0663, 1.0018, 0.8246], ["O", "4c", 0.0661, 0.9899, 0.0968], ["O", "4c", 0.0697, -0.0025, 0.2388], ["O", "4c", 0.0683, 1.005, 0.9628], ["O", "4c", 0.0708, 1.0021, 0.5128], ["O", "4c", 0.0711, 0.9989, 0.3762], ["O", "4c", 0.0733, 1.0035, 0.6859], ["O", "4c", 0.1376, 0.4866, 0.199], ["O", "4c", 0.1492, 0.5025, 0.9173], ["O", "4c", 0.1513, 0.4982, 0.4935], ["O", "4c", 0.1549, 0.502, 0.6414], ["O", "4c", 0.1578, 0.5026, 0.7801], ["O", "4c", 0.2043, 1.0021, 0.0218], ["O", "4c", 0.2063, -0.0043, 0.1589], ["O", "4c", 0.2079, 0.993, 0.2985], ["O", "4c", 0.2083, 1.001, 0.4354], ["O", "4c", 0.2112, 0.9984, 0.584], ["O", "4c", 0.2108, 1.0022, 0.8857], ["F", "2a", 0, 0.4992, 0]], "relaxed_in": "r²SCAN", "before_relaxation": {"source": "a calculated one from the Materials Project", "space_group": "C2", "cell": {"a": 22.677, "b": 3.914, "c": 20.623, "beta": 114.47}, "sites": [["Nb", "2a", 0, 0, 0], ["Nb", "4c", 0.0013, 0.0014, 0.2675], ["Nb", "4c", 0.0989, 0.5033, 0.6864], ["Nb", "4c", 0.133, 0.9978, 0.9265], ["Nb", "4c", 0.1338, 0.9621, 0.1949], ["Nb", "4c", 0.1389, 0.9879, 0.4633], ["Nb", "4c", 0.2298, 0.4981, 0.6101], ["Nb", "4c", 0.2341, 0.5, 0.8797], ["Mo", "2b", 0, 0.2468, 0.5], ["O", "4c", 0.0126, 0.4981, 0.7175], ["O", "4c", 0.0209, 0.4983, 0.5788], ["O", "4c", 0.0672, 0.9955, 0.8255], ["O", "4c", 0.0668, 0.9986, 0.0965], ["O", "4c", 0.0682, 0.0012, 0.2372], ["O", "4c", 0.0677, 0.9969, 0.9621], ["O", "4c", 0.0698, 0.9969, 0.5105], ["O", "4c", 0.0717, 0.9925, 0.3746], ["O", "4c", 0.074, 0.9986, 0.6863], ["O", "4c", 0.1377, 0.4952, 0.1982], ["O", "4c", 0.1491, 0.4963, 0.9179], ["O", "4c", 0.1509, 0.4952, 0.4928], ["O", "4c", 0.1563, 0.4979, 0.6431], ["O", "4c", 0.1582, 0.4953, 0.7806], ["O", "4c", 0.204, 0.9948, 0.0226], ["O", "4c", 0.2062, 0.0013, 0.1595], ["O", "4c", 0.2072, 0.9997, 0.2987], ["O", "4c", 0.2084, 0.9972, 0.4351], ["O", "4c", 0.211, 0.9965, 0.5844], ["O", "4c", 0.2116, 0.997, 0.8858], ["F", "2a", 0, 0.4994, 0]]}}, "notes_on_the_results": {"notes": ["Through its 4 to 6 O and 0 to 2 F, each Nb shares edges with 0 to 2 Nb, and corners with 4 to 6 Nb (Nb–O/F–Nb 148 to 180°) and 0 to 1 Mo. Through its 4 O, Mo shares corners with 4 Nb.", "The relaxed crystal is itself among the listed phases, one from the Materials Project, and the Materials Project or the COD lists a sample in its space group.", "No moments survive from a start with parallel spins.", "The band gap is indirect, from the zone-boundary point k = (0.5, 0.5, −0.5) to the zone-boundary point k = (1, 0, −0.5). The least direct gap lies at the zone-boundary point k = (1, 0, −0.5). Here k is in the reciprocal axes of the conventional cell."]}, "run_times": {"relaxation_and_ground_state": ["The learned potential PET-MAD, first guess at the structure, which DFT may not use (57 atoms): 23 s on 4 vCPUs (Intel Xeon).", "r²SCAN single point, 4 runs (57 atoms): from 27 s (12 k-points, spin-polarised) to 48 s (60 k-points) on 16 vCPUs (AMD EPYC), summing to 2.5 min.", "r²SCAN relaxation, 3 runs (57 atoms, 12 k-points): from 36 s (7 steps) to 61 s (11 steps) on 16 vCPUs (AMD EPYC), summing to 2.5 min.", "r²SCAN single point with band energies, 3 runs (57 atoms, 12 k-points): from 40 s (bands at 15 k-points) to 58 s (bands at 52 k-points) on 16 vCPUs (AMD EPYC), summing to 2.6 min.", "Together these used 2.0 vCPU-hours."]}}